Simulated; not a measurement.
{"formula": "LiIn", "space_group": "Fd-3m", "property": "relaxed structure and ground state", "method": {"name": "vdW-DF-cx", "program": "VASP 6.6.1", "in_general": "The crystal is relaxed with density functional theory in VASP, a plane-wave PAW code, using vdW-DF-cx, a nonlocal van der Waals functional, with spin. DFT starts from a learned potential's guess (PET-MAD or PET-OMat) where that lies near the starting structure, and from the starting structure too where the guess goes far. A few collinear magnetic orders are tried wherever a moment survives, and the relaxation keeps the starting symmetry unless such an order lowers it. All this is at 0 K, for perfectly ordered crystals, without zero-point energy, spin–orbit coupling or a Hubbard U. VASP gives the energies, forces and stresses, and our own optimiser moves the atoms and the cell, with the stress corrected for the finite cutoff."}, "structure": {"origin_choice": 2, "cell": {"a": 6.819}, "sites": [["Li", "8a", 0.125, 0.125, 0.125], ["In", "8b", 0.375, 0.375, 0.375]], "relaxed_in": "vdW-DF-cx", "starting_structure": "a measured one from the Crystallography Open Database", "before_relaxation": {"space_group": "Fd-3m", "origin_choice": 2, "cell": {"a": 6.786}, "sites": [["Li", "8a", 0.125, 0.125, 0.125], ["In", "8b", 0.375, 0.375, 0.375]]}}, "values": {"volume_Å3_per_atom": 19.82, "density_g_per_cm3": 5.1, "formation_energy_eV_per_atom": -0.275, "band_gap_eV": 0.0, "magnetic_order": "none"}, "measured": ["Measured at an unlisted temperature: a = 6.786 Å (Zeitschrift für Physikalische Chemie, Abteilung B: Chemie der Elementarprozesse, Aufbau der Materie 20, 245, 1933; COD 1539527). Cells that old were often given in kX units, and so may be 0.2% too short. The relaxed volume is 1.5% larger."], "notes_on_the_results": {"notes": ["Relaxed LiIn: space group Fd-3m, 4 atoms in the primitive cell, 19.82 Å³ per atom, 5.10 g/cm³", "Neighbours: Li has 4 Li at 2.95 Å and 10 In (4 at 2.95 and 6 at 3.41 Å). In has 4 In at 2.95 Å and 10 Li (4 at 2.95 and 6 at 3.41 Å).", "Formation energy: −0.275 eV per atom, from bcc Li (space group Im-3m) and tetragonal In (space group I4/mmm).", "Magnetism: no moments survive from a start with parallel spins.", "Band gap (vdW-DF-cx): none, so it is a metal. Its electrons could fill whole bands, but these overlap the next by at least 0.73 eV. The density of states at the Fermi level, averaged over about 0.1 eV, is 0.19 per eV per atom."]}, "run_times": {"this_calculation": ["VASP, vdW-DF-cx single point (4 atoms, 4×4×4 k-mesh, spin-polarised, light settings): 19 s on 16 vCPUs (AMD EPYC).", "The learned potential PET-OMat, finite-difference Hessian to precondition DFT's relaxation, 2 runs (4 atoms): 7 to 9 s each on 4 vCPUs (AMD EPYC).", "VASP, vdW-DF-cx relaxation, 2 runs (4 atoms): 28 s (6×6×6 k-mesh, 2 steps) and 65 s (11×11×11 k-mesh, 3 steps) on 16 vCPUs.", "VASP, vdW-DF-cx single point with band energies (4 atoms, 8×8×8 k-mesh, bands at 68 k-points): 35 s on 16 vCPUs (AMD EPYC).", "Together these used 40 vCPU-minutes."]}}